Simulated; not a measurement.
{"material": "amorphous Zr₀.₆Nd₀.₄O₁.₈ on GaN", "family": "amorphous insulators on GaN and silicon carbide", "design": {"channel": "GaN", "host": "Zr", "guest": "Nd", "share": 0.4, "nitrogen": 0}, "what": "one periodic stack of amorphous Zr₀.₆Nd₀.₄O₁.₈ and GaN(0001), with two interfaces", "formula": "Ga120Nd14Zr21H18N120O72", "method": "Quenched from the melt with the learned potential PET-MAD, and partly relaxed in r²SCAN (our DFT code) with the channel's inner planes held. The barriers use this stack's line-up, HSE06 edges for the channel, and dielectric-dependent PBE0 edges for the vibrating glass. The channel is two mirrored halves, whose backs are capped with hydrogen and face each other across a gap.", "check_against_measurements": {"summary": "Barriers for holes were compared with 18 photoemission values from three groups, mostly of simple oxides on GaN. A change of insulator within one group's values was 0.63 eV off, against 1.03 eV for predicting no change, but among the metal oxides alone it was hardly better than predicting no change. Barriers for electrons failed the same check (1.6 eV off, no better than no change), and oxynitrides, the interface's own dipole and the other properties are unchecked.", "properties": {"barrier for holes": {"bar": "missed, with an error in a change of 0.63 eV, where 0.5 was allowed and predicting no change gives 1.03", "least_change_taken_as_resolved": "0.65 eV"}}, "failed": {"barrier for electrons": "an error in a change of 1.63 eV, against a bar of 0.50 and 1.60 for predicting no change"}}, "known_limit": "Against 12 measured cases on GaN and SiC, ten of this method's conduction edges were within about 0.8 eV, as often high as low. MgO's was about 3 eV too low, and that of an oxide of Al and Ti 1.5 eV too high. So a change in the barrier for electrons between insulators was no better than predicting none. Where our DFT code holds a lanthanide's 4f shell in the core, it uses pslibrary's PAW files with an added f projector. That projector was set by agreement with VASP, so a repeat in VASP isn't wholly independent.", "caveats": ["The learned potential treated Nd as La. DFT has Nd with its 4f shell in the core, so the edges leave out any 4f levels.", "By our own rule, a cell is partly crystallised if its cations' strongest Bragg peak is over half a perfect crystal's. Glassy ones have 0.15 to 0.4 of it, and some lie between.", "The hybrid's gaps of these glasses can miss those of real films by about 2 eV either way. Silica's is 9.9 eV against a measured 8.9 (Afanas'ev and Stesmans, 2000), and MgO's barriers on GaN are 2.3 eV for holes and 0.1 for electrons, against a measured 1.2 and 2.8 (Supardan and colleagues, 2019)."], "against_photoemission": "This very pair wasn't compared. In the check's ZrO₂ on GaN, the insulator's conduction edge over the channel's valence edge is 0.32 eV below one group's measured value, and the barrier for holes is 0.75 eV above one group's measured value. This design may miss by another amount.", "quench_ps": 13.8, "partly_crystallised": false, "strongest_bragg_peak_of_the_cations": 0.424, "barriers_ev": {"electrons": 1.588, "holes": 0.833}, "r2scan_gap_at_one_k_point_ev": 2.425, "largest_force_left_ev_angstrom": 0.063, "structure_from_learned_potential": {"lattice_angstrom": [[9.567, 5.524, 0.0], [-9.567, 5.524, 0.0], [0.0, 0.0, 45.39]], "sites_fractional": [["Ga", 0.9986, 0.5028, 0.6168], ["Ga", 0.1658, 0.8316, 0.618], ["Ga", 0.9972, 0.0005, 0.6195], ["Ga", 0.174, 0.3377, 0.6206], ["Ga", 0.331, 0.6646, 0.618], ["Ga", 0.3267, 0.1639, 0.6202], ["Ga", 0.505, 0.5082, 0.6192], ["Ga", 0.6628, 0.8433, 0.6184], ["Ga", 0.4891, 0.994, 0.6166], ["Ga", 0.6643, 0.3326, 0.6182], ["Ga", 0.8334, 0.6722, 0.6157], ["Ga", 0.8349, 0.1662, 0.609], ["N", 0.1653, 0.6657, 0.6032], ["N", 0.3278, 0.001, 0.6031], ["N", 0.1636, 0.1682, 0.605], ["N", 0.3353, 0.5008, 0.6039], ["N", 0.4933, 0.8314, 0.6031], ["N", 0.4972, 0.3334, 0.6061], ["N", 0.6678, 0.6762, 0.6039], ["N", 0.8336, 0.0001, 0.602], ["N", 0.6643, 0.1643, 0.6044], ["N", 0.8297, 0.4999, 0.6035], ["N", 0.0025, 0.8372, 0.604], ["N", 0.0035, 0.3359, 0.605], ["Ga", 0.1676, 0.6676, 0.5606], ["Ga", 0.3317, 0.0003, 0.5607], ["Ga", 0.1664, 0.1669, 0.5619], ["Ga", 0.3338, 0.5001, 0.5613], ["Ga", 0.499, 0.8324, 0.5606], ["Ga", 0.4985, 0.3331, 0.5619], ["Ga", 0.666, 0.6677, 0.561], ["Ga", 0.8336, 0.9974, 0.5595], ["Ga", 0.6643, 0.1663, 0.56], ["Ga", 0.8328, 0.5, 0.5606], ["Ga", 0.0013, 0.8346, 0.561], ["Ga", 0.0037, 0.3359, 0.5603], ["N", 0.0, 0.5, 0.5468], ["N", 0.1667, 0.8333, 0.5468], ["N", 0.0, 0.0, 0.5468], ["N", 0.1667, 0.3333, 0.5468], ["N", 0.3333, 0.6667, 0.5468], ["N", 0.3333, 0.1667, 0.5468], ["N", 0.5, 0.5, 0.5468], ["N", 0.6667, 0.8333, 0.5468], ["N", 0.5, 0.0, 0.5468], ["N", 0.6667, 0.3333, 0.5468], ["N", 0.8333, 0.6667, 0.5468], ["N", 0.8333, 0.1667, 0.5468], ["Ga", 0.0, 0.5, 0.5037], ["Ga", 0.1667, 0.8333, 0.5037], ["Ga", 0.0, 0.0, 0.5037], ["Ga", 0.1667, 0.3333, 0.5037], ["Ga", 0.3333, 0.6667, 0.5037], ["Ga", 0.3333, 0.1667, 0.5037], ["Ga", 0.5, 0.5, 0.5037], ["Ga", 0.6667, 0.8333, 0.5037], ["Ga", 0.5, 0.0, 0.5037], ["Ga", 0.6667, 0.3333, 0.5037], ["Ga", 0.8333, 0.6667, 0.5037], ["Ga", 0.8333, 0.1667, 0.5037], ["N", 0.1667, 0.6667, 0.4896], ["N", 0.3333, 1.0, 0.4896], ["N", 0.1667, 0.1667, 0.4896], ["N", 0.3333, 0.5, 0.4896], ["N", 0.5, 0.8333, 0.4896], ["N", 0.5, 0.3333, 0.4896], ["N", 0.6667, 0.6667, 0.4896], ["N", 0.8333, 1.0, 0.4896], ["N", 0.6667, 0.1667, 0.4896], ["N", 0.8333, 0.5, 0.4896], ["N", 0.0, 0.8333, 0.4896], ["N", 1.0, 0.3333, 0.4896], ["Ga", 0.1667, 0.6667, 0.4465], ["Ga", 0.3333, 1.0, 0.4465], ["Ga", 0.1667, 0.1667, 0.4465], ["Ga", 0.3333, 0.5, 0.4465], ["Ga", 0.5, 0.8333, 0.4465], ["Ga", 0.5, 0.3333, 0.4465], ["Ga", 0.6667, 0.6667, 0.4465], ["Ga", 0.8333, 1.0, 0.4465], ["Ga", 0.6667, 0.1667, 0.4465], ["Ga", 0.8333, 0.5, 0.4465], ["Ga", 0.0, 0.8333, 0.4465], ["Ga", 1.0, 0.3333, 0.4465], ["N", 0.0, 0.5, 0.4324], ["N", 0.1667, 0.8333, 0.4324], ["N", 0.0, 0.0, 0.4324], ["N", 0.1667, 0.3333, 0.4324], ["N", 0.3333, 0.6667, 0.4324], ["N", 0.3333, 0.1667, 0.4324], ["N", 0.5, 0.5, 0.4324], ["N", 0.6667, 0.8333, 0.4324], ["N", 0.5, 0.0, 0.4324], ["N", 0.6667, 0.3333, 0.4324], ["N", 0.8333, 0.6667, 0.4324], ["N", 0.8333, 0.1667, 0.4324], ["Ga", 0.0, 0.5, 0.3893], ["Ga", 0.1667, 0.8333, 0.3893], ["Ga", 0.0, 0.0, 0.3893], ["Ga", 0.1667, 0.3333, 0.3893], ["Ga", 0.3333, 0.6667, 0.3893], ["Ga", 0.3333, 0.1667, 0.3893], ["Ga", 0.5, 0.5, 0.3893], ["Ga", 0.6667, 0.8333, 0.3893], ["Ga", 0.5, 0.0, 0.3893], ["Ga", 0.6667, 0.3333, 0.3893], ["Ga", 0.8333, 0.6667, 0.3893], ["Ga", 0.8333, 0.1667, 0.3893], ["N", 0.1667, 0.6667, 0.3752], ["N", 0.3333, 1.0, 0.3752], ["N", 0.1667, 0.1667, 0.3752], ["N", 0.3333, 0.5, 0.3752], ["N", 0.5, 0.8333, 0.3752], ["N", 0.5, 0.3333, 0.3752], ["N", 0.6667, 0.6667, 0.3752], ["N", 0.8333, 1.0, 0.3752], ["N", 0.6667, 0.1667, 0.3752], ["N", 0.8333, 0.5, 0.3752], ["N", 0.0, 0.8333, 0.3752], ["N", 1.0, 0.3333, 0.3752], ["H", 0.3333, 1.0, 0.3527], ["H", 0.1667, 0.1667, 0.3527], ["H", 0.3333, 0.5, 0.3527], ["H", 0.5, 0.8333, 0.3527], ["H", 0.6667, 0.6667, 0.3527], ["H", 0.6667, 0.1667, 0.3527], ["H", 0.8333, 0.5, 0.3527], ["H", 0.0, 0.8333, 0.3527], ["H", 1.0, 0.3333, 0.3527], ["Ga", 0.0065, 0.4993, 0.001], ["Ga", 0.1673, 0.8331, 0.9989], ["Ga", 0.0045, 0.0016, 0.0006], ["Ga", 0.1697, 0.332, 0.0001], ["Ga", 0.333, 0.668, 0.9988], ["Ga", 0.338, 0.1647, 0.9971], ["Ga", 0.5, 0.5003, 0.0002], ["Ga", 0.6689, 0.8333, 0.008], ["Ga", 0.5071, 0.0018, 0.0001], ["Ga", 0.6728, 0.3314, 0.0005], ["Ga", 0.8385, 0.6628, 0.9994], ["Ga", 0.8388, 0.1694, 0.0027], ["N", 0.1698, 0.6694, 0.0144], ["N", 0.3381, 0.9995, 0.013], ["N", 0.1734, 0.1663, 0.0137], ["N", 0.3349, 0.5019, 0.0137], ["N", 0.5014, 0.8325, 0.0146], ["N", 0.5048, 0.3342, 0.013], ["N", 0.6704, 0.6657, 0.0134], ["N", 0.8364, 0.0001, 0.0152], ["N", 0.6705, 0.1663, 0.0151], ["N", 0.8364, 0.4977, 0.0146], ["N", 0.0004, 0.833, 0.0138], ["N", 0.0056, 0.3328, 0.0155], ["Ga", 0.1671, 0.6675, 0.0571], ["Ga", 0.3334, 0.0003, 0.0564], ["Ga", 0.1686, 0.1672, 0.0568], ["Ga", 0.3331, 0.5004, 0.0569], ["Ga", 0.4979, 0.8331, 0.0581], ["Ga", 0.5001, 0.3324, 0.0565], ["Ga", 0.6673, 0.6644, 0.0579], ["Ga", 0.8355, 0.0016, 0.0586], ["Ga", 0.6667, 0.1668, 0.0578], ["Ga", 0.8338, 0.4994, 0.0573], ["Ga", 0.0005, 0.8331, 0.0569], ["Ga", 0.0015, 0.3341, 0.0579], ["N", 0.0, 0.5, 0.0713], ["N", 0.1667, 0.8333, 0.0713], ["N", 0.0, 0.0, 0.0713], ["N", 0.1667, 0.3333, 0.0713], ["N", 0.3333, 0.6667, 0.0713], ["N", 0.3333, 0.1667, 0.0713], ["N", 0.5, 0.5, 0.0713], ["N", 0.6667, 0.8333, 0.0713], ["N", 0.5, 0.0, 0.0713], ["N", 0.6667, 0.3333, 0.0713], ["N", 0.8333, 0.6667, 0.0713], ["N", 0.8333, 0.1667, 0.0713], ["Ga", 0.0, 0.5, 0.1144], ["Ga", 0.1667, 0.8333, 0.1144], ["Ga", 0.0, 0.0, 0.1144], ["Ga", 0.1667, 0.3333, 0.1144], ["Ga", 0.3333, 0.6667, 0.1144], ["Ga", 0.3333, 0.1667, 0.1144], ["Ga", 0.5, 0.5, 0.1144], ["Ga", 0.6667, 0.8333, 0.1144], ["Ga", 0.5, 0.0, 0.1144], ["Ga", 0.6667, 0.3333, 0.1144], ["Ga", 0.8333, 0.6667, 0.1144], ["Ga", 0.8333, 0.1667, 0.1144], ["N", 0.1667, 0.6667, 0.1285], ["N", 0.3333, 1.0, 0.1285], ["N", 0.1667, 0.1667, 0.1285], ["N", 0.3333, 0.5, 0.1285], ["N", 0.5, 0.8333, 0.1285], ["N", 0.5, 0.3333, 0.1285], ["N", 0.6667, 0.6667, 0.1285], ["N", 0.8333, 1.0, 0.1285], ["N", 0.6667, 0.1667, 0.1285], ["N", 0.8333, 0.5, 0.1285], ["N", 0.0, 0.8333, 0.1285], ["N", 1.0, 0.3333, 0.1285], ["Ga", 0.1667, 0.6667, 0.1717], ["Ga", 0.3333, 1.0, 0.1717], ["Ga", 0.1667, 0.1667, 0.1717], ["Ga", 0.3333, 0.5, 0.1717], ["Ga", 0.5, 0.8333, 0.1717], ["Ga", 0.5, 0.3333, 0.1717], ["Ga", 0.6667, 0.6667, 0.1717], ["Ga", 0.8333, 1.0, 0.1717], ["Ga", 0.6667, 0.1667, 0.1717], ["Ga", 0.8333, 0.5, 0.1717], ["Ga", 0.0, 0.8333, 0.1717], ["Ga", 1.0, 0.3333, 0.1717], ["N", 0.0, 0.5, 0.1858], ["N", 0.1667, 0.8333, 0.1858], ["N", 0.0, 0.0, 0.1858], ["N", 0.1667, 0.3333, 0.1858], ["N", 0.3333, 0.6667, 0.1858], ["N", 0.3333, 0.1667, 0.1858], ["N", 0.5, 0.5, 0.1858], ["N", 0.6667, 0.8333, 0.1858], ["N", 0.5, 0.0, 0.1858], ["N", 0.6667, 0.3333, 0.1858], ["N", 0.8333, 0.6667, 0.1858], ["N", 0.8333, 0.1667, 0.1858], ["Ga", 0.0, 0.5, 0.2289], ["Ga", 0.1667, 0.8333, 0.2289], ["Ga", 0.0, 0.0, 0.2289], ["Ga", 0.1667, 0.3333, 0.2289], ["Ga", 0.3333, 0.6667, 0.2289], ["Ga", 0.3333, 0.1667, 0.2289], ["Ga", 0.5, 0.5, 0.2289], ["Ga", 0.6667, 0.8333, 0.2289], ["Ga", 0.5, 0.0, 0.2289], ["Ga", 0.6667, 0.3333, 0.2289], ["Ga", 0.8333, 0.6667, 0.2289], ["Ga", 0.8333, 0.1667, 0.2289], ["N", 0.1667, 0.6667, 0.243], ["N", 0.3333, 1.0, 0.243], ["N", 0.1667, 0.1667, 0.243], ["N", 0.3333, 0.5, 0.243], ["N", 0.5, 0.8333, 0.243], ["N", 0.5, 0.3333, 0.243], ["N", 0.6667, 0.6667, 0.243], ["N", 0.8333, 1.0, 0.243], ["N", 0.6667, 0.1667, 0.243], ["N", 0.8333, 0.5, 0.243], ["N", 0.0, 0.8333, 0.243], ["N", 1.0, 0.3333, 0.243], ["H", 0.3333, 1.0, 0.2655], ["H", 0.1667, 0.1667, 0.2655], ["H", 0.3333, 0.5, 0.2655], ["H", 0.5, 0.8333, 0.2655], ["H", 0.6667, 0.6667, 0.2655], ["H", 0.6667, 0.1667, 0.2655], ["H", 0.8333, 0.5, 0.2655], ["H", 0.0, 0.8333, 0.2655], ["H", 1.0, 0.3333, 0.2655], ["O", 0.1615, 0.3213, 0.9595], ["O", 0.2157, 0.6465, 0.8486], ["Nd", 0.403, 0.823, 0.7504], ["O", 0.2117, 0.636, 0.7706], ["O", 0.1897, 0.9141, 0.8901], ["O", 0.3928, 0.9645, 0.8402], ["Zr", 0.1077, 0.5593, 0.808], ["O", 0.6296, 0.9972, 0.7702], ["Zr", 0.6961, 0.1535, 0.9328], ["O", 0.8773, 0.0986, 0.7887], ["O", 0.2183, 0.8114, 0.7149], ["O", 0.8415, 0.3285, 0.9101], ["O", 0.7169, 0.5642, 0.8179], ["Zr", 0.1631, 0.647, 0.6847], ["O", 0.1618, 0.4146, 0.8128], ["O", 0.2608, 0.5776, 0.7129], ["O", 0.1817, 0.8153, 0.6586], ["O", 0.7979, 0.0795, 0.9051], ["O", 0.4934, 0.4972, 0.9592], ["O", 0.8453, 0.6443, 0.9592], ["O", 0.7363, 0.5534, 0.7147], ["O", 0.2977, 0.9511, 0.7669], ["O", 0.8458, 0.1671, 0.9619], ["Zr", 0.088, 0.8646, 0.7439], ["Nd", 0.3913, 0.3764, 0.8165], ["O", 0.9782, 0.565, 0.7097], ["O", 0.5299, 0.2967, 0.853], ["O", 0.4042, 0.3655, 0.9046], ["O", 0.0617, 0.9445, 0.7864], ["O", 0.4838, 0.0687, 0.713], ["Zr", 0.8763, 0.4985, 0.9342], ["O", 0.55, 0.6561, 0.7195], ["O", 0.0135, 0.6336, 0.9038], ["Nd", 0.2212, 0.1653, 0.8825], ["O", 0.4535, 0.4725, 0.7708], ["O", 0.9914, 0.0132, 0.9604], ["O", 0.1623, 0.8466, 0.9587], ["Zr", 0.3162, 0.9911, 0.6848], ["O", 0.6686, 0.9067, 0.656], ["Nd", 0.9625, 0.3316, 0.8672], ["Zr", 0.8186, 0.5138, 0.6784], ["O", 0.4501, 0.1954, 0.7968], ["O", 0.8364, 0.6725, 0.6564], ["O", 0.1203, 0.3184, 0.9021], ["Zr", 0.2791, 0.9972, 0.8086], ["O", 0.3266, 0.3533, 0.7154], ["Zr", 0.0983, 0.7383, 0.865], ["Zr", 0.4315, 0.7301, 0.8513], ["Zr", 0.5429, 0.1294, 0.8622], ["O", 0.5259, 0.1061, 0.9057], ["Zr", 0.858, 0.4788, 0.7455], ["O", 0.69, 0.33, 0.6589], ["O", 0.2034, 0.3524, 0.661], ["O", 0.5281, 0.5468, 0.6589], ["Nd", 0.6734, 0.1118, 0.6814], ["O", 0.0089, 0.4905, 0.9613], ["O", 0.9358, 0.6756, 0.7671], ["O", 0.2277, 0.0553, 0.7195], ["O", 0.9638, 0.9937, 0.6587], ["Nd", 0.3176, 0.5168, 0.926], ["O", 0.2918, 0.13, 0.6602], ["O", 0.768, 0.7901, 0.8947], ["O", 0.6648, 0.417, 0.7626], ["O", 0.7767, 0.2799, 0.7255], ["O", 0.3157, 0.6435, 0.6585], ["Zr", 0.6346, 0.5963, 0.7514], ["O", 0.368, 0.1766, 0.9568], ["Nd", 0.4254, 0.2159, 0.7462], ["O", 0.7283, 0.7656, 0.7782], ["O", 0.2185, 0.1154, 0.8333], ["Nd", 0.3432, 0.8713, 0.9294], ["Nd", 0.1058, 0.1484, 0.694], ["O", 0.5433, 0.0058, 0.96], ["Zr", 0.6815, 0.8978, 0.8017], ["O", 0.4615, 0.5685, 0.8526], ["Nd", 0.6733, 0.5733, 0.8711], ["Zr", 0.8261, 0.9619, 0.873], ["Zr", 0.0431, 0.1064, 0.8079], ["Nd", 0.2104, 0.418, 0.7551], ["O", 0.9247, 0.4064, 0.7788], ["O", 0.9554, 0.8832, 0.7201], ["O", 0.9386, 0.4944, 0.8368], ["Zr", 0.516, 0.3537, 0.9376], ["O", 0.0113, 0.0376, 0.9036], ["O", 0.6834, 0.319, 0.9585], ["O", 0.3407, 0.6862, 0.9589], ["O", 0.0207, 0.2359, 0.7332], ["O", 0.999, 0.1468, 0.851], ["Nd", 0.9833, 0.8391, 0.9282], ["Zr", 0.8224, 0.1448, 0.7474], ["O", 0.1137, 0.7801, 0.8182], ["O", 0.9201, 0.7324, 0.8556], ["Zr", 0.9016, 0.7499, 0.8098], ["O", 0.8613, 0.9027, 0.8265], ["O", 0.6919, 0.4686, 0.9118], ["Zr", 0.9998, 0.1733, 0.9352], ["O", 0.3963, 0.7384, 0.8954], ["O", 0.4748, 0.7642, 0.8046], ["O", 0.2094, 0.2296, 0.782], ["O", 0.994, 0.513, 0.6574], ["Nd", 0.7605, 0.8089, 0.6875], ["O", 0.6412, 0.9027, 0.8495], ["Zr", 0.3721, 0.5093, 0.6863], ["O", 0.7614, 0.0119, 0.7145], ["O", 0.4687, 0.0059, 0.6562], ["O", 0.7291, 0.2005, 0.8458], ["Nd", 0.7193, 0.3571, 0.8106]]}, "structure_after_r2scan": {"lattice_angstrom": [[9.567, 5.524, 0.0], [-9.567, 5.524, 0.0], [0.0, 0.0, 45.39]], "sites_fractional": [["Ga", 0.0014, 0.5038, 0.6172], ["Ga", 0.1681, 0.832, 0.6189], ["Ga", 0.9998, 0.0019, 0.6199], ["Ga", 0.1756, 0.338, 0.6214], ["Ga", 0.3327, 0.6647, 0.6186], ["Ga", 0.3276, 0.1636, 0.6209], ["Ga", 0.5068, 0.5088, 0.619], ["Ga", 0.6642, 0.8453, 0.6186], ["Ga", 0.4913, 0.995, 0.6175], ["Ga", 0.667, 0.3318, 0.6187], ["Ga", 0.8348, 0.6734, 0.6165], ["Ga", 0.8354, 0.1648, 0.6102], ["N", 0.1679, 0.6669, 0.6034], ["N", 0.3294, 0.0014, 0.6036], ["N", 0.166, 0.1695, 0.6051], ["N", 0.3364, 0.5008, 0.6041], ["N", 0.4942, 0.8324, 0.6034], ["N", 0.4995, 0.3334, 0.6065], ["N", 0.6697, 0.6776, 0.604], ["N", 0.8359, 0.0002, 0.602], ["N", 0.6654, 0.1642, 0.6042], ["N", 0.8316, 0.501, 0.6039], ["N", 0.0046, 0.8375, 0.6045], ["N", 0.0042, 0.3355, 0.6054], ["Ga", 0.1679, 0.6679, 0.561], ["Ga", 0.3319, 0.0003, 0.5612], ["Ga", 0.1667, 0.1672, 0.5622], ["Ga", 0.3337, 0.5001, 0.5615], ["Ga", 0.4989, 0.8326, 0.561], ["Ga", 0.4987, 0.3329, 0.5623], ["Ga", 0.6666, 0.6682, 0.5612], ["Ga", 0.8339, 0.9977, 0.5598], ["Ga", 0.6645, 0.1661, 0.5603], ["Ga", 0.8329, 0.5003, 0.561], ["Ga", 0.0016, 0.8347, 0.5615], ["Ga", 0.0035, 0.3357, 0.5608], ["N", 0.0, 0.5, 0.5468], ["N", 0.1667, 0.8333, 0.5468], ["N", 0.0, 0.0, 0.5468], ["N", 0.1667, 0.3333, 0.5468], ["N", 0.3333, 0.6667, 0.5468], ["N", 0.3333, 0.1667, 0.5468], ["N", 0.5, 0.5, 0.5468], ["N", 0.6667, 0.8333, 0.5468], ["N", 0.5, 0.0, 0.5468], ["N", 0.6667, 0.3333, 0.5468], ["N", 0.8333, 0.6667, 0.5468], ["N", 0.8333, 0.1667, 0.5468], ["Ga", 0.0, 0.5, 0.5037], ["Ga", 0.1667, 0.8333, 0.5037], ["Ga", 0.0, 0.0, 0.5037], ["Ga", 0.1667, 0.3333, 0.5037], ["Ga", 0.3333, 0.6667, 0.5037], ["Ga", 0.3333, 0.1667, 0.5037], ["Ga", 0.5, 0.5, 0.5037], ["Ga", 0.6667, 0.8333, 0.5037], ["Ga", 0.5, 0.0, 0.5037], ["Ga", 0.6667, 0.3333, 0.5037], ["Ga", 0.8333, 0.6667, 0.5037], ["Ga", 0.8333, 0.1667, 0.5037], ["N", 0.1667, 0.6667, 0.4896], ["N", 0.3333, 1.0, 0.4896], ["N", 0.1667, 0.1667, 0.4896], ["N", 0.3333, 0.5, 0.4896], ["N", 0.5, 0.8333, 0.4896], ["N", 0.5, 0.3333, 0.4896], ["N", 0.6667, 0.6667, 0.4896], ["N", 0.8333, 1.0, 0.4896], ["N", 0.6667, 0.1667, 0.4896], ["N", 0.8333, 0.5, 0.4896], ["N", 0.0, 0.8333, 0.4896], ["N", 1.0, 0.3333, 0.4896], ["Ga", 0.1667, 0.6667, 0.4465], ["Ga", 0.3333, 1.0, 0.4465], ["Ga", 0.1667, 0.1667, 0.4465], ["Ga", 0.3333, 0.5, 0.4465], ["Ga", 0.5, 0.8333, 0.4465], ["Ga", 0.5, 0.3333, 0.4465], ["Ga", 0.6667, 0.6667, 0.4465], ["Ga", 0.8333, 1.0, 0.4465], ["Ga", 0.6667, 0.1667, 0.4465], ["Ga", 0.8333, 0.5, 0.4465], ["Ga", 0.0, 0.8333, 0.4465], ["Ga", 1.0, 0.3333, 0.4465], ["N", 0.0, 0.5, 0.4324], ["N", 0.1667, 0.8333, 0.4324], ["N", 0.0, 0.0, 0.4324], ["N", 0.1667, 0.3333, 0.4324], ["N", 0.3333, 0.6667, 0.4324], ["N", 0.3333, 0.1667, 0.4324], ["N", 0.5, 0.5, 0.4324], ["N", 0.6667, 0.8333, 0.4324], ["N", 0.5, 0.0, 0.4324], ["N", 0.6667, 0.3333, 0.4324], ["N", 0.8333, 0.6667, 0.4324], ["N", 0.8333, 0.1667, 0.4324], ["Ga", 0.0, 0.5, 0.3893], ["Ga", 0.1667, 0.8333, 0.3893], ["Ga", 0.0, 0.0, 0.3893], ["Ga", 0.1667, 0.3333, 0.3893], ["Ga", 0.3333, 0.6667, 0.3893], ["Ga", 0.3333, 0.1667, 0.3893], ["Ga", 0.5, 0.5, 0.3893], ["Ga", 0.6667, 0.8333, 0.3893], ["Ga", 0.5, 0.0, 0.3893], ["Ga", 0.6667, 0.3333, 0.3893], ["Ga", 0.8333, 0.6667, 0.3893], ["Ga", 0.8333, 0.1667, 0.3893], ["N", 0.1667, 0.6667, 0.3752], ["N", 0.3333, 1.0, 0.3752], ["N", 0.1667, 0.1667, 0.3752], ["N", 0.3333, 0.5, 0.3752], ["N", 0.5, 0.8333, 0.3752], ["N", 0.5, 0.3333, 0.3752], ["N", 0.6667, 0.6667, 0.3752], ["N", 0.8333, 1.0, 0.3752], ["N", 0.6667, 0.1667, 0.3752], ["N", 0.8333, 0.5, 0.3752], ["N", 0.0, 0.8333, 0.3752], ["N", 1.0, 0.3333, 0.3752], ["H", 0.3333, 1.0, 0.3527], ["H", 0.1667, 0.1667, 0.3527], ["H", 0.3333, 0.5, 0.3527], ["H", 0.5, 0.8333, 0.3527], ["H", 0.6667, 0.6667, 0.3527], ["H", 0.6667, 0.1667, 0.3527], ["H", 0.8333, 0.5, 0.3527], ["H", 0.0, 0.8333, 0.3527], ["H", 1.0, 0.3333, 0.3527], ["Ga", 0.0013, 0.4971, 0.9999], ["Ga", 0.165, 0.8318, 0.9977], ["Ga", 0.001, 0.9984, 0.0], ["Ga", 0.165, 0.3291, 0.0], ["Ga", 0.3293, 0.6663, 0.9985], ["Ga", 0.3342, 0.163, 0.9977], ["Ga", 0.4952, 0.4992, 0.0003], ["Ga", 0.6664, 0.8325, 0.0072], ["Ga", 0.5015, 0.999, 0.9994], ["Ga", 0.6671, 0.3294, 1.0], ["Ga", 0.8364, 0.6634, 0.9986], ["Ga", 0.8343, 0.1675, 0.002], ["N", 0.1652, 0.667, 0.0138], ["N", 0.3343, 0.9975, 0.0132], ["N", 0.1689, 0.1639, 0.0138], ["N", 0.33, 0.4998, 0.0139], ["N", 0.4986, 0.831, 0.0143], ["N", 0.5009, 0.3335, 0.0134], ["N", 0.6677, 0.6647, 0.0132], ["N", 0.834, 0.9993, 0.015], ["N", 0.6662, 0.1644, 0.0147], ["N", 0.8322, 0.4967, 0.0141], ["N", 0.9989, 0.8315, 0.0137], ["N", 0.0009, 0.331, 0.0151], ["Ga", 0.1662, 0.6672, 0.0565], ["Ga", 0.3328, 0.9997, 0.0562], ["Ga", 0.1679, 0.1667, 0.0567], ["Ga", 0.3322, 0.5001, 0.0568], ["Ga", 0.4976, 0.833, 0.0577], ["Ga", 0.4998, 0.3325, 0.0565], ["Ga", 0.6673, 0.6645, 0.0575], ["Ga", 0.8353, 0.0015, 0.0582], ["Ga", 0.6662, 0.1666, 0.0574], ["Ga", 0.8333, 0.4993, 0.0568], ["Ga", 0.0005, 0.8329, 0.0565], ["Ga", 0.0009, 0.3341, 0.0575], ["N", 0.0, 0.5, 0.0713], ["N", 0.1667, 0.8333, 0.0713], ["N", 0.0, 0.0, 0.0713], ["N", 0.1667, 0.3333, 0.0713], ["N", 0.3333, 0.6667, 0.0713], ["N", 0.3333, 0.1667, 0.0713], ["N", 0.5, 0.5, 0.0713], ["N", 0.6667, 0.8333, 0.0713], ["N", 0.5, 0.0, 0.0713], ["N", 0.6667, 0.3333, 0.0713], ["N", 0.8333, 0.6667, 0.0713], ["N", 0.8333, 0.1667, 0.0713], ["Ga", 0.0, 0.5, 0.1144], ["Ga", 0.1667, 0.8333, 0.1144], ["Ga", 0.0, 0.0, 0.1144], ["Ga", 0.1667, 0.3333, 0.1144], ["Ga", 0.3333, 0.6667, 0.1144], ["Ga", 0.3333, 0.1667, 0.1144], ["Ga", 0.5, 0.5, 0.1144], ["Ga", 0.6667, 0.8333, 0.1144], ["Ga", 0.5, 0.0, 0.1144], ["Ga", 0.6667, 0.3333, 0.1144], ["Ga", 0.8333, 0.6667, 0.1144], ["Ga", 0.8333, 0.1667, 0.1144], ["N", 0.1667, 0.6667, 0.1285], ["N", 0.3333, 1.0, 0.1285], ["N", 0.1667, 0.1667, 0.1285], ["N", 0.3333, 0.5, 0.1285], ["N", 0.5, 0.8333, 0.1285], ["N", 0.5, 0.3333, 0.1285], ["N", 0.6667, 0.6667, 0.1285], ["N", 0.8333, 1.0, 0.1285], ["N", 0.6667, 0.1667, 0.1285], ["N", 0.8333, 0.5, 0.1285], ["N", 0.0, 0.8333, 0.1285], ["N", 1.0, 0.3333, 0.1285], ["Ga", 0.1667, 0.6667, 0.1717], ["Ga", 0.3333, 1.0, 0.1717], ["Ga", 0.1667, 0.1667, 0.1717], ["Ga", 0.3333, 0.5, 0.1717], ["Ga", 0.5, 0.8333, 0.1717], ["Ga", 0.5, 0.3333, 0.1717], ["Ga", 0.6667, 0.6667, 0.1717], ["Ga", 0.8333, 1.0, 0.1717], ["Ga", 0.6667, 0.1667, 0.1717], ["Ga", 0.8333, 0.5, 0.1717], ["Ga", 0.0, 0.8333, 0.1717], ["Ga", 1.0, 0.3333, 0.1717], ["N", 0.0, 0.5, 0.1858], ["N", 0.1667, 0.8333, 0.1858], ["N", 0.0, 0.0, 0.1858], ["N", 0.1667, 0.3333, 0.1858], ["N", 0.3333, 0.6667, 0.1858], ["N", 0.3333, 0.1667, 0.1858], ["N", 0.5, 0.5, 0.1858], ["N", 0.6667, 0.8333, 0.1858], ["N", 0.5, 0.0, 0.1858], ["N", 0.6667, 0.3333, 0.1858], ["N", 0.8333, 0.6667, 0.1858], ["N", 0.8333, 0.1667, 0.1858], ["Ga", 0.0, 0.5, 0.2289], ["Ga", 0.1667, 0.8333, 0.2289], ["Ga", 0.0, 0.0, 0.2289], ["Ga", 0.1667, 0.3333, 0.2289], ["Ga", 0.3333, 0.6667, 0.2289], ["Ga", 0.3333, 0.1667, 0.2289], ["Ga", 0.5, 0.5, 0.2289], ["Ga", 0.6667, 0.8333, 0.2289], ["Ga", 0.5, 0.0, 0.2289], ["Ga", 0.6667, 0.3333, 0.2289], ["Ga", 0.8333, 0.6667, 0.2289], ["Ga", 0.8333, 0.1667, 0.2289], ["N", 0.1667, 0.6667, 0.243], ["N", 0.3333, 1.0, 0.243], ["N", 0.1667, 0.1667, 0.243], ["N", 0.3333, 0.5, 0.243], ["N", 0.5, 0.8333, 0.243], ["N", 0.5, 0.3333, 0.243], ["N", 0.6667, 0.6667, 0.243], ["N", 0.8333, 1.0, 0.243], ["N", 0.6667, 0.1667, 0.243], ["N", 0.8333, 0.5, 0.243], ["N", 0.0, 0.8333, 0.243], ["N", 1.0, 0.3333, 0.243], ["H", 0.3333, 1.0, 0.2655], ["H", 0.1667, 0.1667, 0.2655], ["H", 0.3333, 0.5, 0.2655], ["H", 0.5, 0.8333, 0.2655], ["H", 0.6667, 0.6667, 0.2655], ["H", 0.6667, 0.1667, 0.2655], ["H", 0.8333, 0.5, 0.2655], ["H", 0.0, 0.8333, 0.2655], ["H", 1.0, 0.3333, 0.2655], ["O", 0.1485, 0.3131, 0.9597], ["O", 0.2139, 0.6382, 0.8431], ["Nd", 0.3949, 0.8192, 0.7538], ["O", 0.2091, 0.6143, 0.7727], ["O", 0.1767, 0.8783, 0.8907], ["O", 0.3816, 0.9645, 0.84], ["Zr", 0.0973, 0.519, 0.8075], ["O", 0.6331, 0.9804, 0.7654], ["Zr", 0.6809, 0.1437, 0.9322], ["O", 0.8753, 0.0979, 0.7887], ["O", 0.2218, 0.813, 0.7161], ["O", 0.8027, 0.3188, 0.9089], ["O", 0.707, 0.5573, 0.8173], ["Zr", 0.1708, 0.6505, 0.6862], ["O", 0.1457, 0.3666, 0.8083], ["O", 0.2795, 0.5894, 0.7144], ["O", 0.1848, 0.8164, 0.6595], ["O", 0.7999, 0.083, 0.9045], ["O", 0.4783, 0.4965, 0.9597], ["O", 0.8443, 0.6507, 0.9584], ["O", 0.7431, 0.545, 0.7147], ["O", 0.2959, 0.9527, 0.768], ["O", 0.8324, 0.1558, 0.9613], ["Zr", 0.0835, 0.8693, 0.7445], ["Nd", 0.4132, 0.3757, 0.8151], ["O", 0.9844, 0.5631, 0.7101], ["O", 0.5334, 0.313, 0.8544], ["O", 0.3818, 0.3649, 0.9057], ["O", 0.0561, 0.9516, 0.7852], ["O", 0.4843, 0.0742, 0.7142], ["Zr", 0.855, 0.4934, 0.9341], ["O", 0.5681, 0.6591, 0.7182], ["O", 0.9856, 0.6136, 0.9022], ["Nd", 0.1987, 0.1954, 0.8792], ["O", 0.4647, 0.481, 0.7699], ["O", 0.9831, 0.0012, 0.9599], ["O", 0.1621, 0.8435, 0.9576], ["Zr", 0.317, 0.9936, 0.686], ["O", 0.6728, 0.9156, 0.6556], ["Nd", 0.9272, 0.3123, 0.8702], ["Zr", 0.8274, 0.5149, 0.6782], ["O", 0.4646, 0.1958, 0.7993], ["O", 0.8376, 0.6744, 0.6572], ["O", 0.0995, 0.3203, 0.9029], ["Zr", 0.2689, 0.9987, 0.8093], ["O", 0.3359, 0.355, 0.7147], ["Zr", 0.0815, 0.714, 0.8628], ["Zr", 0.4278, 0.7228, 0.8503], ["Zr", 0.528, 0.1319, 0.8609], ["O", 0.514, 0.0791, 0.9035], ["Zr", 0.8575, 0.4741, 0.7452], ["O", 0.7015, 0.3272, 0.659], ["O", 0.2053, 0.3538, 0.6618], ["O", 0.5328, 0.5491, 0.6584], ["Nd", 0.6676, 0.1127, 0.6836], ["O", 0.9891, 0.4792, 0.9604], ["O", 0.9263, 0.6745, 0.7661], ["O", 0.2242, 0.0548, 0.7198], ["O", 0.9693, 0.0005, 0.659], ["Nd", 0.2977, 0.5078, 0.9271], ["O", 0.2906, 0.1306, 0.6608], ["O", 0.773, 0.7897, 0.8945], ["O", 0.6629, 0.4081, 0.7619], ["O", 0.7861, 0.2781, 0.725], ["O", 0.3211, 0.6457, 0.659], ["Zr", 0.6481, 0.5989, 0.7509], ["O", 0.3614, 0.1773, 0.9579], ["Nd", 0.4205, 0.2135, 0.7483], ["O", 0.7314, 0.7661, 0.7793], ["O", 0.2225, 0.1333, 0.8328], ["Nd", 0.3355, 0.859, 0.9272], ["Nd", 0.1125, 0.1533, 0.6943], ["O", 0.5269, 0.9982, 0.9593], ["Zr", 0.684, 0.8992, 0.8008], ["O", 0.4587, 0.5616, 0.85], ["Nd", 0.6685, 0.5728, 0.8701], ["Zr", 0.8245, 0.9571, 0.872], ["Zr", 0.0556, 0.1312, 0.806], ["Nd", 0.2337, 0.4191, 0.7539], ["O", 0.913, 0.3989, 0.7805], ["O", 0.9503, 0.8816, 0.7199], ["O", 0.9411, 0.4862, 0.8387], ["Zr", 0.4988, 0.3537, 0.9375], ["O", 0.0145, 0.0372, 0.9031], ["O", 0.6674, 0.3132, 0.9583], ["O", 0.3307, 0.6819, 0.9587], ["O", 0.0354, 0.2363, 0.7352], ["O", 0.9954, 0.1546, 0.8509], ["Nd", 0.9918, 0.8373, 0.9257], ["Zr", 0.8319, 0.1422, 0.7461], ["O", 0.105, 0.7926, 0.8189], ["O", 0.9053, 0.717, 0.8543], ["Zr", 0.8961, 0.7543, 0.8094], ["O", 0.8634, 0.9088, 0.8272], ["O", 0.6728, 0.4719, 0.9129], ["Zr", 0.9886, 0.1606, 0.9356], ["O", 0.3715, 0.7109, 0.8943], ["O", 0.4741, 0.773, 0.8038], ["O", 0.237, 0.2234, 0.7788], ["O", 0.0035, 0.5192, 0.6575], ["Nd", 0.768, 0.8194, 0.6867], ["O", 0.6363, 0.8914, 0.8501], ["Zr", 0.3816, 0.5141, 0.6864], ["O", 0.7841, 0.0235, 0.7111], ["O", 0.4688, 0.009, 0.6569], ["O", 0.7116, 0.1905, 0.8443], ["Nd", 0.7184, 0.3587, 0.8106]]}, "definitions": "The barrier for holes is the channel's valence edge less the insulator's, and that for electrons is the insulator's conduction edge less the channel's. By our own rule, the glass's valence edge passes over one filled level for every 20 anions, which in oxides usually puts it 0.2 to 0.7 eV under the highest, and with nitrogen can put it further. Its conduction edge passes over up to as many empty levels that are spread over fewer than ten atoms.", "run_times": ["r²SCAN and HSE06 on the channel's crystal in our DFT code (4 atoms): 11 s on 16 vCPUs (Intel Xeon).", "melt, quench and vibrations of the glass with PET-MAD, 6 runs (98 atoms): 2,039 to 2,282 s each on 4 vCPUs (AMD EPYC).", "r²SCAN relaxation of the glass in our DFT code, 6 runs (98 atoms): 210 to 508 s each on 16 vCPUs (AMD EPYC, Intel Xeon).", "levels of the glass in our DFT code, once with HSE06 and twice with dielectric-dependent PBE0, 6 runs (98 atoms): 217 to 545 s each on 16 vCPUs (AMD EPYC, Intel Xeon).", "melt and quench of the insulator on the channel with PET-MAD, 10 runs (275 atoms): 1,244 to 3,643 s each on 16 vCPUs (AMD EPYC).", "r²SCAN relaxation of the stack in our DFT code, 10 runs (365 atoms): 394 to 946 s each on 16 vCPUs (AMD EPYC, Intel Xeon)."]}